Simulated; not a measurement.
{"formula": "C14H26CdN2O14S2", "space_group": "P-1", "property": "refractive index and optical absorption", "method": {"name": "r²SCAN+rVV10 by independent particles, moved to HSE06's gap, without excitons, local fields, phonons or spin–orbit coupling", "program": "dft", "known_error": "In our tests on three crystals of molecules or rare-gas atoms the refractive index was 6 to 9% too high, partly because their relaxed cells are denser than the measured ones."}, "notes": ["Local fields, which are strong in a molecule or a molecular ion, would lower the index most along its bonds, and can halve the birefringence, though they hardly changed a carbonate's.", "The onsets rest on HSE06's gap, which is too narrow in such crystals, and leave out excitons, which lower a real edge and so take back much of that error, or reverse it. In our two tests, that gap lay 0.3 and 0.4 eV above the measured edge of absorption.", "Coordinates of k are in the reciprocal axes of the conventional cell.", "The remaining notes are on the crystal's structure and ground state.", "In a crystal of molecules, the gap in r²SCAN+rVV10 was typically 35 to 45% narrower than by G₀W₀ in our tests."], "structure": {"cell": {"a": 7.694, "b": 7.775, "c": 9.776, "alpha": 91.09, "beta": 101.61, "gamma": 105.75}, "sites": [["N", "2i", 0.072, 0.0484, 0.4708], ["H", "2i", 0.009, 0.1272, 0.2862], ["H", "2i", 0.0593, 0.7358, 0.82], ["H", "2i", 0.0399, 0.6852, 0.14], ["H", "2i", 0.1698, 0.5402, 0.9797], ["H", "2i", 0.1328, 0.6008, 0.5843], ["H", "2i", 0.2073, 0.4986, 0.8377], ["H", "2i", 0.174, 0.5253, 0.3465], ["H", "2i", 0.2356, 0.82, 0.1386], ["H", "2i", 0.2294, 0.0779, 0.6711], ["H", "2i", 0.3241, 0.2825, 0.0857], ["H", "2i", 0.3084, 0.0644, 0.313], ["H", "2i", 0.3779, 0.1614, 0.9798], ["H", "2i", 0.3947, 0.8066, 0.7545], ["Cd", "1a", 0, 0, 0], ["C", "2i", 0.2255, 0.1038, 0.5616], ["C", "2i", 0.2642, 0.6576, 0.5552], ["C", "2i", 0.2857, 0.6152, 0.4221], ["C", "2i", 0.397, 0.1945, 0.5204], ["C", "2i", 0.4212, 0.1568, 0.3861], ["C", "2i", 0.4107, 0.7715, 0.6509], ["C", "2i", 0.4531, 0.69, 0.3842], ["O", "2i", 0.0516, 0.8586, 0.8099], ["O", "2i", 0.1088, 0.8127, 0.1458], ["O", "2i", 0.1144, 0.5316, 0.8799], ["O", "2i", 0.3042, 0.1586, 0.0507], ["O", "2i", 0.3099, 0.4942, 0.1486], ["O", "2i", 0.3523, 0.3961, 0.7809], ["O", "2i", 0.4663, 0.8084, 0.1396], ["S", "2i", 0.4721, 0.6436, 0.2106]], "relaxed_in": "r²SCAN+rVV10", "starting_structure": "a measured one from the Crystallography Open Database"}, "values": {"refractive_index_at_long_wavelengths": 1.74, "electronic_permittivity": 3.03, "refractive_index_at_589_nm": 1.81, "refractive_index_at_589_nm_by_polarisation": {"at 19° from b": 1.55, "at 16° from c": 1.77, "at 28° from a": 2.07}, "birefringence_at_long_wavelengths": 0.398, "birefringence_at_589_nm": 0.521, "abbe_number": 12, "onset_of_direct_absorption_at_1_per_μm_eV": 3.61, "onset_above_band_gap_eV": 0.22, "onset_of_direct_absorption_at_10_per_μm_eV": 3.61, "direct_absorption_at_589_nm_per_μm": 0, "efficiency_of_an_ideal_solar_cell_0.5_μm_thick_by_direct_absorption_percent": 0.8}, "ground_state": {"method": "r²SCAN+rVV10", "program": "dft", "energy_above_hull_meV_per_atom": 177, "magnetic_order": "none"}, "notes_on_the_results": {"notes": ["Every transition is moved up by 0.74 eV, which makes the least direct gap 3.61 eV, as in HSE06. The band gap in HSE06 is 3.39 eV, and without phonons nothing is absorbed between the two.", "The transition across r²SCAN+rVV10's least direct gap, at a point near k = (0.37, 0.24, −0.54), is allowed: its Kane energy 2|p|²/m is 2.31 eV, as a mean over polarisations.", "Some polarisation reaches 1 per μm at 3.61 eV, and at 4.32 eV all of them do, a spread of 0.70 eV. The first polarisation lies at 27° from a and the last at 36° from b, 73° apart.", "Up to 11 eV, the mean ε₂, smoothed by 0.1 eV, has peaks of 5.7 at 3.7 eV, 0.60 at 4.3 eV, 2.8 at 5.9 eV and 1.2 at 7.1 eV.", "The remaining notes are on the crystal's structure and ground state.", "Its volume ends 7% smaller than in the measured structure from which it began. The calculation leaves out thermal and zero-point expansion."]}, "run_times": {"this_property": ["HSE06 single point with band energies (59 atoms, 18 k-points, bands at 7 k-points): 29 s on 32 vCPUs (AMD EPYC).", "r²SCAN+rVV10 single point with independent-particle optics (59 atoms, 36 k-points, 18-point k-mesh for the optics, 241 bands, k·p interpolation between the k-points): 41 s on 16 vCPUs (AMD EPYC).", "r²SCAN+rVV10 single point with independent-particle optics (59 atoms, 36 k-points, 1 k-point for the optics, 81 empty bands): 36 s on 16 vCPUs (AMD EPYC).", "Together these used 36 vCPU-minutes."]}}